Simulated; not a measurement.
{"material": "amorphous Al₀.₅B₀.₅O₁.₀₉N₀.₂₇ on GaN", "family": "amorphous insulators on GaN and silicon carbide", "design": {"channel": "GaN", "host": "B", "guest": "Al", "share": 0.5, "nitrogen": 0.2}, "what": "one periodic stack of amorphous Al₀.₅B₀.₅O₁.₀₉N₀.₂₇ and GaN(0001), with two interfaces", "formula": "Al30Ga120B30H18N138O72", "method": "Quenched from the melt with the learned potential PET-MAD, and partly relaxed in r²SCAN with the channel's inner planes held. The barriers use this stack's line-up, HSE06 edges for the channel, and dielectric-dependent PBE0 edges for the vibrating glass. The channel is two mirrored halves, whose backs are capped with hydrogen and face each other across a gap.", "check_against_measurements": {"summary": "Barriers for holes were compared with 18 photoemission values from three groups, mostly of simple oxides on GaN. A change of insulator within one group's values was 0.63 eV off, against 1.03 eV for predicting no change, but among the metal oxides alone it was hardly better than predicting no change. Barriers for electrons failed the same check (1.6 eV off, no better than no change), and oxynitrides, the interface's own dipole and the other properties are unchecked.", "properties": {"barrier for holes": {"bar": "missed, with an error in a change of 0.63 eV, where 0.5 was allowed and predicting no change gives 1.03", "least_change_taken_as_resolved": "0.65 eV"}}, "failed": {"barrier for electrons": "an error in a change of 1.63 eV, against a bar of 0.50 and 1.60 for predicting no change"}}, "known_limit": "Against 12 measured cases on GaN and SiC, ten of this method's conduction edges were within about 0.8 eV, as often high as low. MgO's was about 3 eV too low, and that of an oxide of Al and Ti 1.5 eV too high. So a change in the barrier for electrons between insulators was no better than predicting none.", "caveats": ["By our own rule, a cell is partly crystallised if its cations' strongest Bragg peak is over half a perfect crystal's. Glassy ones have 0.15 to 0.4 of it, and some lie between.", "The hybrid's gaps of these glasses can miss those of real films by about 2 eV either way. Silica's is 9.9 eV against a measured 8.9 (Afanas'ev and Stesmans, 2000), and MgO's barriers on GaN are 2.3 eV for holes and 0.1 for electrons, against a measured 1.2 and 2.8 (Supardan and colleagues, 2019)."], "against_photoemission": "This very pair wasn't compared. In the check's Al₂O₃ on GaN, the insulator's conduction edge over the channel's valence edge is 0.13 eV above the median of 3 series of measurements (whose values span 0.8 eV), and the barrier for holes is within 0.1 eV of the median of 2 series of measurements (whose values span 0.8 eV). In the check's Al₀.₆₄Ti₀.₃₆O₁.₆₈ on GaN, the insulator's conduction edge over the channel's valence edge is 1.55 eV above one group's measured value, and the barrier for holes is 0.66 eV above one group's measured value. Nitrogen moves the valence edge, and this design may miss by another amount.", "quench_ps": 13.8, "partly_crystallised": false, "strongest_bragg_peak_of_the_cations": 0.148, "barriers_ev": {"electrons": 3.488, "holes": 0.313}, "r2scan_gap_at_one_k_point_ev": 0.489, "largest_force_left_ev_angstrom": 0.132, "structure_from_learned_potential": {"lattice_angstrom": [[9.567, 5.524, 0.0], [-9.567, 5.524, 0.0], [0.0, 0.0, 48.399]], "sites_fractional": [["Ga", 0.9971, 0.5014, 0.5763], ["Ga", 0.1624, 0.8385, 0.58], ["Ga", 0.9983, 0.9979, 0.5784], ["Ga", 0.1644, 0.3334, 0.5788], ["Ga", 0.3258, 0.6643, 0.5812], ["Ga", 0.3347, 0.1656, 0.5787], ["Ga", 0.4998, 0.5047, 0.576], ["Ga", 0.6656, 0.8318, 0.5795], ["Ga", 0.4964, 0.9985, 0.5794], ["Ga", 0.6648, 0.3312, 0.5757], ["Ga", 0.8293, 0.6627, 0.5774], ["Ga", 0.8316, 0.1652, 0.582], ["N", 0.1635, 0.6727, 0.5662], ["N", 0.3314, 0.0007, 0.5658], ["N", 0.1685, 0.1669, 0.5671], ["N", 0.3307, 0.4993, 0.5662], ["N", 0.4954, 0.8308, 0.5676], ["N", 0.4971, 0.3325, 0.5653], ["N", 0.6658, 0.6663, 0.5644], ["N", 0.833, 0.0018, 0.5668], ["N", 0.6673, 0.1646, 0.567], ["N", 0.8293, 0.4972, 0.5644], ["N", 0.9937, 0.8311, 0.5656], ["N", 0.9963, 0.331, 0.566], ["Ga", 0.1672, 0.6685, 0.526], ["Ga", 0.3329, 0.9997, 0.5257], ["Ga", 0.1671, 0.1668, 0.526], ["Ga", 0.3325, 0.5003, 0.5257], ["Ga", 0.4991, 0.8325, 0.5267], ["Ga", 0.4991, 0.333, 0.5249], ["Ga", 0.6672, 0.6673, 0.5249], ["Ga", 0.8332, 0.0005, 0.5263], ["Ga", 0.6676, 0.1655, 0.526], ["Ga", 0.8333, 0.5003, 0.5246], ["Ga", 0.9997, 0.8331, 0.5256], ["Ga", 0.9987, 0.332, 0.5259], ["N", 0.0, 0.5, 0.5128], ["N", 0.1667, 0.8333, 0.5128], ["N", 0.0, 0.0, 0.5128], ["N", 0.1667, 0.3333, 0.5128], ["N", 0.3333, 0.6667, 0.5128], ["N", 0.3333, 0.1667, 0.5128], ["N", 0.5, 0.5, 0.5128], ["N", 0.6667, 0.8333, 0.5128], ["N", 0.5, 0.0, 0.5128], ["N", 0.6667, 0.3333, 0.5128], ["N", 0.8333, 0.6667, 0.5128], ["N", 0.8333, 0.1667, 0.5128], ["Ga", 0.0, 0.5, 0.4724], ["Ga", 0.1667, 0.8333, 0.4724], ["Ga", 0.0, 0.0, 0.4724], ["Ga", 0.1667, 0.3333, 0.4724], ["Ga", 0.3333, 0.6667, 0.4724], ["Ga", 0.3333, 0.1667, 0.4724], ["Ga", 0.5, 0.5, 0.4724], ["Ga", 0.6667, 0.8333, 0.4724], ["Ga", 0.5, 0.0, 0.4724], ["Ga", 0.6667, 0.3333, 0.4724], ["Ga", 0.8333, 0.6667, 0.4724], ["Ga", 0.8333, 0.1667, 0.4724], ["N", 0.1667, 0.6667, 0.4592], ["N", 0.3333, 1.0, 0.4592], ["N", 0.1667, 0.1667, 0.4592], ["N", 0.3333, 0.5, 0.4592], ["N", 0.5, 0.8333, 0.4592], ["N", 0.5, 0.3333, 0.4592], ["N", 0.6667, 0.6667, 0.4592], ["N", 0.8333, 1.0, 0.4592], ["N", 0.6667, 0.1667, 0.4592], ["N", 0.8333, 0.5, 0.4592], ["N", 0.0, 0.8333, 0.4592], ["N", 1.0, 0.3333, 0.4592], ["Ga", 0.1667, 0.6667, 0.4187], ["Ga", 0.3333, 1.0, 0.4187], ["Ga", 0.1667, 0.1667, 0.4187], ["Ga", 0.3333, 0.5, 0.4187], ["Ga", 0.5, 0.8333, 0.4187], ["Ga", 0.5, 0.3333, 0.4187], ["Ga", 0.6667, 0.6667, 0.4187], ["Ga", 0.8333, 1.0, 0.4187], ["Ga", 0.6667, 0.1667, 0.4187], ["Ga", 0.8333, 0.5, 0.4187], ["Ga", 0.0, 0.8333, 0.4187], ["Ga", 1.0, 0.3333, 0.4187], ["N", 0.0, 0.5, 0.4055], ["N", 0.1667, 0.8333, 0.4055], ["N", 0.0, 0.0, 0.4055], ["N", 0.1667, 0.3333, 0.4055], ["N", 0.3333, 0.6667, 0.4055], ["N", 0.3333, 0.1667, 0.4055], ["N", 0.5, 0.5, 0.4055], ["N", 0.6667, 0.8333, 0.4055], ["N", 0.5, 0.0, 0.4055], ["N", 0.6667, 0.3333, 0.4055], ["N", 0.8333, 0.6667, 0.4055], ["N", 0.8333, 0.1667, 0.4055], ["Ga", 0.0, 0.5, 0.3651], ["Ga", 0.1667, 0.8333, 0.3651], ["Ga", 0.0, 0.0, 0.3651], ["Ga", 0.1667, 0.3333, 0.3651], ["Ga", 0.3333, 0.6667, 0.3651], ["Ga", 0.3333, 0.1667, 0.3651], ["Ga", 0.5, 0.5, 0.3651], ["Ga", 0.6667, 0.8333, 0.3651], ["Ga", 0.5, 0.0, 0.3651], ["Ga", 0.6667, 0.3333, 0.3651], ["Ga", 0.8333, 0.6667, 0.3651], ["Ga", 0.8333, 0.1667, 0.3651], ["N", 0.1667, 0.6667, 0.3518], ["N", 0.3333, 1.0, 0.3518], ["N", 0.1667, 0.1667, 0.3518], ["N", 0.3333, 0.5, 0.3518], ["N", 0.5, 0.8333, 0.3518], ["N", 0.5, 0.3333, 0.3518], ["N", 0.6667, 0.6667, 0.3518], ["N", 0.8333, 1.0, 0.3518], ["N", 0.6667, 0.1667, 0.3518], ["N", 0.8333, 0.5, 0.3518], ["N", 0.0, 0.8333, 0.3518], ["N", 1.0, 0.3333, 0.3518], ["H", 0.3333, 1.0, 0.3308], ["H", 0.1667, 0.1667, 0.3308], ["H", 0.3333, 0.5, 0.3308], ["H", 0.5, 0.8333, 0.3308], ["H", 0.6667, 0.6667, 0.3308], ["H", 0.6667, 0.1667, 0.3308], ["H", 0.8333, 0.5, 0.3308], ["H", 0.0, 0.8333, 0.3308], ["H", 1.0, 0.3333, 0.3308], ["Ga", 0.006, 0.5031, 0.0022], ["Ga", 0.1704, 0.8345, 0.0011], ["Ga", 0.9973, 0.9928, 0.9983], ["Ga", 0.157, 0.3203, 0.0015], ["Ga", 0.3395, 0.6574, 1.0], ["Ga", 0.3488, 0.1707, 0.9981], ["Ga", 0.4927, 0.5108, 0.9983], ["Ga", 0.6683, 0.8385, 0.9997], ["Ga", 0.5045, 0.0062, 0.0017], ["Ga", 0.679, 0.3472, 0.9985], ["Ga", 0.8373, 0.6677, 0.9999], ["Ga", 0.8344, 0.1706, 0.9994], ["N", 0.1776, 0.6695, 0.0128], ["N", 0.3386, 0.0031, 0.0136], ["N", 0.1712, 0.1576, 0.0114], ["N", 0.3228, 0.4873, 0.0149], ["N", 0.4998, 0.8337, 0.0127], ["N", 0.5056, 0.346, 0.0111], ["N", 0.6659, 0.6706, 0.0114], ["N", 0.8361, 0.0018, 0.0126], ["N", 0.6694, 0.1725, 0.0137], ["N", 0.8415, 0.5066, 0.0149], ["N", 0.0036, 0.8344, 0.0138], ["N", 0.9977, 0.3317, 0.0137], ["Ga", 0.1685, 0.6673, 0.0537], ["Ga", 0.3342, 0.001, 0.0539], ["Ga", 0.1676, 0.1642, 0.0528], ["Ga", 0.3322, 0.498, 0.0544], ["Ga", 0.4998, 0.8334, 0.0537], ["Ga", 0.5011, 0.3353, 0.0524], ["Ga", 0.6667, 0.6668, 0.053], ["Ga", 0.8342, 0.0004, 0.0533], ["Ga", 0.6677, 0.1684, 0.0537], ["Ga", 0.8336, 0.5004, 0.0542], ["Ga", 0.0001, 0.8336, 0.0537], ["Ga", 0.9992, 0.3327, 0.0541], ["N", 0.0, 0.5, 0.0669], ["N", 0.1667, 0.8333, 0.0669], ["N", 0.0, 0.0, 0.0669], ["N", 0.1667, 0.3333, 0.0669], ["N", 0.3333, 0.6667, 0.0669], ["N", 0.3333, 0.1667, 0.0669], ["N", 0.5, 0.5, 0.0669], ["N", 0.6667, 0.8333, 0.0669], ["N", 0.5, 0.0, 0.0669], ["N", 0.6667, 0.3333, 0.0669], ["N", 0.8333, 0.6667, 0.0669], ["N", 0.8333, 0.1667, 0.0669], ["Ga", 0.0, 0.5, 0.1073], ["Ga", 0.1667, 0.8333, 0.1073], ["Ga", 0.0, 0.0, 0.1073], ["Ga", 0.1667, 0.3333, 0.1073], ["Ga", 0.3333, 0.6667, 0.1073], ["Ga", 0.3333, 0.1667, 0.1073], ["Ga", 0.5, 0.5, 0.1073], ["Ga", 0.6667, 0.8333, 0.1073], ["Ga", 0.5, 0.0, 0.1073], ["Ga", 0.6667, 0.3333, 0.1073], ["Ga", 0.8333, 0.6667, 0.1073], ["Ga", 0.8333, 0.1667, 0.1073], ["N", 0.1667, 0.6667, 0.1206], ["N", 0.3333, 1.0, 0.1206], ["N", 0.1667, 0.1667, 0.1206], ["N", 0.3333, 0.5, 0.1206], ["N", 0.5, 0.8333, 0.1206], ["N", 0.5, 0.3333, 0.1206], ["N", 0.6667, 0.6667, 0.1206], ["N", 0.8333, 1.0, 0.1206], ["N", 0.6667, 0.1667, 0.1206], ["N", 0.8333, 0.5, 0.1206], ["N", 0.0, 0.8333, 0.1206], ["N", 1.0, 0.3333, 0.1206], ["Ga", 0.1667, 0.6667, 0.161], ["Ga", 0.3333, 1.0, 0.161], ["Ga", 0.1667, 0.1667, 0.161], ["Ga", 0.3333, 0.5, 0.161], ["Ga", 0.5, 0.8333, 0.161], ["Ga", 0.5, 0.3333, 0.161], ["Ga", 0.6667, 0.6667, 0.161], ["Ga", 0.8333, 1.0, 0.161], ["Ga", 0.6667, 0.1667, 0.161], ["Ga", 0.8333, 0.5, 0.161], ["Ga", 0.0, 0.8333, 0.161], ["Ga", 1.0, 0.3333, 0.161], ["N", 0.0, 0.5, 0.1742], ["N", 0.1667, 0.8333, 0.1742], ["N", 0.0, 0.0, 0.1742], ["N", 0.1667, 0.3333, 0.1742], ["N", 0.3333, 0.6667, 0.1742], ["N", 0.3333, 0.1667, 0.1742], ["N", 0.5, 0.5, 0.1742], ["N", 0.6667, 0.8333, 0.1742], ["N", 0.5, 0.0, 0.1742], ["N", 0.6667, 0.3333, 0.1742], ["N", 0.8333, 0.6667, 0.1742], ["N", 0.8333, 0.1667, 0.1742], ["Ga", 0.0, 0.5, 0.2146], ["Ga", 0.1667, 0.8333, 0.2146], ["Ga", 0.0, 0.0, 0.2146], ["Ga", 0.1667, 0.3333, 0.2146], ["Ga", 0.3333, 0.6667, 0.2146], ["Ga", 0.3333, 0.1667, 0.2146], ["Ga", 0.5, 0.5, 0.2146], ["Ga", 0.6667, 0.8333, 0.2146], ["Ga", 0.5, 0.0, 0.2146], ["Ga", 0.6667, 0.3333, 0.2146], ["Ga", 0.8333, 0.6667, 0.2146], ["Ga", 0.8333, 0.1667, 0.2146], ["N", 0.1667, 0.6667, 0.2279], ["N", 0.3333, 1.0, 0.2279], ["N", 0.1667, 0.1667, 0.2279], ["N", 0.3333, 0.5, 0.2279], ["N", 0.5, 0.8333, 0.2279], ["N", 0.5, 0.3333, 0.2279], ["N", 0.6667, 0.6667, 0.2279], ["N", 0.8333, 1.0, 0.2279], ["N", 0.6667, 0.1667, 0.2279], ["N", 0.8333, 0.5, 0.2279], ["N", 0.0, 0.8333, 0.2279], ["N", 1.0, 0.3333, 0.2279], ["H", 0.3333, 1.0, 0.2489], ["H", 0.1667, 0.1667, 0.2489], ["H", 0.3333, 0.5, 0.2489], ["H", 0.5, 0.8333, 0.2489], ["H", 0.6667, 0.6667, 0.2489], ["H", 0.6667, 0.1667, 0.2489], ["H", 0.8333, 0.5, 0.2489], ["H", 0.0, 0.8333, 0.2489], ["H", 1.0, 0.3333, 0.2489], ["B", 0.0528, 0.9075, 0.6297], ["N", 0.1643, 0.5563, 0.7064], ["O", 0.955, 0.2336, 0.8017], ["Al", 0.577, 0.4371, 0.8452], ["Al", 0.0081, 0.5653, 0.7182], ["B", 0.0834, 0.2854, 0.8138], ["B", 0.108, 0.9605, 0.852], ["O", 0.8647, 0.4139, 0.7038], ["O", 0.2166, 0.3808, 0.6838], ["O", 0.7122, 0.0618, 0.7999], ["Al", 0.3169, 0.1174, 0.9296], ["B", 0.3965, 0.7097, 0.8187], ["Al", 0.598, 0.7193, 0.8397], ["N", 0.7168, 0.3621, 0.9611], ["N", 0.7312, 0.8587, 0.8149], ["O", 0.1439, 0.4051, 0.8313], ["Al", 0.835, 0.9523, 0.8485], ["N", 0.1688, 0.8993, 0.8348], ["B", 0.9022, 0.147, 0.8836], ["O", 0.3032, 0.7617, 0.9425], ["B", 0.7122, 0.1515, 0.9005], ["O", 0.7726, 0.4951, 0.8312], ["O", 0.4462, 0.0741, 0.8148], ["B", 0.5305, 0.37, 0.6181], ["N", 0.4321, 0.6008, 0.8209], ["N", 0.4241, 0.2381, 0.9043], ["N", 0.6266, 0.2062, 0.9085], ["O", 0.1252, 0.3195, 0.6168], ["O", 0.4158, 0.1099, 0.6558], ["O", 0.8316, 0.7674, 0.7537], ["N", 0.4176, 0.6048, 0.9657], ["O", 0.4572, 0.4684, 0.6719], ["O", 0.072, 0.4491, 0.6623], ["O", 0.116, 0.92, 0.7491], ["O", 0.6309, 0.8752, 0.96], ["O", 0.3977, 0.2474, 0.6191], ["Al", 0.5614, 0.9356, 0.6897], ["O", 0.267, 0.6948, 0.8266], ["Al", 0.0031, 0.1557, 0.6318], ["O", 0.8124, 0.6272, 0.6152], ["O", 0.1819, 0.0813, 0.8658], ["O", 0.6521, 0.0051, 0.9005], ["B", 0.6413, 0.9238, 0.8079], ["B", 0.9603, 0.7152, 0.9042], ["O", 0.1835, 0.8673, 0.9638], ["O", 0.9825, 0.5851, 0.7528], ["O", 0.8983, 0.1249, 0.8556], ["B", 0.4018, 0.9128, 0.7358], ["O", 0.5532, 0.0375, 0.9609], ["Al", 0.6849, 0.6673, 0.6301], ["O", 0.1517, 0.896, 0.615], ["O", 0.3454, 0.467, 0.7671], ["N", 0.1843, 0.8265, 0.7886], ["B", 0.8184, 0.1945, 0.8071], ["Al", 0.8686, 0.5178, 0.9489], ["O", 0.8397, 0.1438, 0.6207], ["Al", 0.0136, 0.6508, 0.7847], ["N", 0.9411, 0.7533, 0.8057], ["B", 0.3187, 0.4929, 0.9478], ["O", 0.6479, 0.3559, 0.6159], ["Al", 0.5875, 0.1955, 0.8307], ["Al", 0.1143, 0.5421, 0.8375], ["O", 0.9554, 0.145, 0.6657], ["Al", 0.9066, 0.0474, 0.697], ["O", 0.7879, 0.3132, 0.6579], ["Al", 0.3126, 0.397, 0.8287], ["Al", 0.3338, 0.8975, 0.8158], ["O", 0.6727, 0.7998, 0.6152], ["N", 0.7692, 0.2833, 0.8178], ["N", 0.9967, 0.6019, 0.916], ["B", 0.8391, 0.4298, 0.8209], ["B", 0.2642, 0.8683, 0.9429], ["Al", 0.5597, 0.6254, 0.6911], ["Al", 0.4693, 0.7552, 0.9419], ["B", 0.4463, 0.5357, 0.748], ["O", 0.2299, 0.5058, 0.9302], ["O", 0.8487, 0.2297, 0.8928], ["O", 0.9495, 0.0151, 0.7759], ["O", 0.5361, 0.4964, 0.6156], ["Al", 0.9901, 0.9995, 0.9253], ["O", 0.581, 0.03, 0.657], ["O", 0.0592, 0.5278, 0.8708], ["B", 0.2176, 0.9102, 0.7629], ["Al", 0.1206, 0.4766, 0.6288], ["B", 0.8303, 0.4186, 0.6782], ["O", 0.9839, 0.8375, 0.6515], ["O", 0.9826, 0.5219, 0.8125], ["B", 0.7016, 0.6677, 0.7424], ["B", 0.6119, 0.8727, 0.8926], ["O", 0.9686, 0.4799, 0.6143], ["O", 0.0228, 0.016, 0.6178], ["Al", 0.9746, 0.8257, 0.7285], ["O", 0.1796, 0.2471, 0.8099], ["O", 0.3691, 0.7789, 0.7414], ["B", 0.1882, 0.2526, 0.9489], ["N", 0.5866, 0.6034, 0.7599], ["Al", 0.8756, 0.7301, 0.679], ["O", 0.489, 0.4039, 0.8125], ["Al", 0.3449, 0.6604, 0.7158], ["B", 0.5421, 0.2404, 0.8919], ["B", 0.3636, 0.1907, 0.6478], ["O", 0.9387, 0.9276, 0.9604], ["O", 0.9546, 0.8924, 0.8515], ["N", 0.9538, 0.821, 0.9193], ["O", 0.091, 0.2492, 0.9656], ["O", 0.2964, 0.954, 0.9214], ["B", 0.4905, 0.0565, 0.6418], ["O", 0.1646, 0.1346, 0.9335], ["B", 0.3229, 0.367, 0.6736], ["Al", 0.139, 0.594, 0.9365], ["O", 0.288, 0.2316, 0.6628], ["Al", 0.5827, 0.209, 0.9459], ["O", 0.9732, 0.1321, 0.7301], ["O", 0.6977, 0.6497, 0.7146], ["O", 0.9377, 0.0756, 0.9012], ["O", 0.7996, 0.1203, 0.9621], ["Al", 0.8638, 0.686, 0.8436], ["N", 0.8593, 0.6684, 0.962], ["O", 0.9798, 0.7063, 0.7054], ["O", 0.3501, 0.9767, 0.7528], ["O", 0.4101, 0.1687, 0.9611], ["N", 0.9373, 0.6654, 0.876], ["O", 0.7436, 0.0351, 0.6908], ["O", 0.524, 0.7619, 0.9078], ["O", 0.0215, 0.52, 0.9641], ["O", 0.3866, 0.3852, 0.8592], ["Al", 0.8529, 0.8397, 0.7888], ["O", 0.9231, 0.8999, 0.7012], ["O", 0.3202, 0.3676, 0.9476], ["N", 0.493, 0.8517, 0.8123], ["O", 0.4758, 0.9815, 0.713], ["Al", 0.7803, 0.1452, 0.6583], ["O", 0.2701, 0.6142, 0.616], ["O", 0.8345, 0.5376, 0.6653], ["Al", 0.4876, 0.5279, 0.7909], ["B", 0.9952, 0.5823, 0.8855], ["O", 0.6766, 0.625, 0.8504], ["N", 0.5474, 0.2672, 0.8608], ["B", 0.0944, 0.8399, 0.8106], ["B", 0.9667, 0.0808, 0.7537], ["O", 0.4768, 0.0361, 0.6147], ["Al", 0.824, 0.4787, 0.6312], ["B", 0.9173, 0.7955, 0.9486], ["O", 0.4254, 0.5557, 0.721], ["O", 0.4925, 0.7525, 0.6899], ["B", 0.1507, 0.4625, 0.685], ["Al", 0.3496, 0.2211, 0.8712], ["O", 0.7044, 0.6914, 0.6653], ["B", 0.6688, 0.0167, 0.9597], ["O", 0.6627, 0.8521, 0.8668]]}, "structure_after_r2scan": {"lattice_angstrom": [[9.567, 5.524, 0.0], [-9.567, 5.524, 0.0], [0.0, 0.0, 48.399]], "sites_fractional": [["Ga", 0.9975, 0.5016, 0.5773], ["Ga", 0.1625, 0.839, 0.5807], ["Ga", 0.9988, 0.9981, 0.5794], ["Ga", 0.165, 0.3343, 0.5796], ["Ga", 0.3265, 0.665, 0.5815], ["Ga", 0.3352, 0.1664, 0.5795], ["Ga", 0.5007, 0.5052, 0.5769], ["Ga", 0.6666, 0.8323, 0.5801], ["Ga", 0.4967, 0.9992, 0.5801], ["Ga", 0.6659, 0.3318, 0.577], ["Ga", 0.83, 0.6627, 0.5784], ["Ga", 0.8325, 0.1655, 0.5826], ["N", 0.1633, 0.6729, 0.5665], ["N", 0.3314, 0.0012, 0.5661], ["N", 0.1686, 0.1675, 0.5675], ["N", 0.3316, 0.4994, 0.5665], ["N", 0.4965, 0.8319, 0.568], ["N", 0.4985, 0.3332, 0.5659], ["N", 0.6665, 0.6663, 0.5647], ["N", 0.8339, 0.0024, 0.5671], ["N", 0.6678, 0.1655, 0.5675], ["N", 0.8297, 0.4973, 0.5649], ["N", 0.9939, 0.8317, 0.566], ["N", 0.997, 0.3317, 0.5663], ["Ga", 0.1669, 0.6685, 0.5263], ["Ga", 0.3327, 0.9998, 0.5261], ["Ga", 0.1671, 0.167, 0.5264], ["Ga", 0.3326, 0.5002, 0.526], ["Ga", 0.4992, 0.8327, 0.527], ["Ga", 0.4994, 0.3331, 0.5254], ["Ga", 0.6673, 0.6673, 0.5253], ["Ga", 0.8334, 0.0006, 0.5267], ["Ga", 0.6676, 0.1658, 0.5264], ["Ga", 0.8333, 0.5003, 0.5251], ["Ga", 0.9995, 0.8331, 0.526], ["Ga", 0.9988, 0.3322, 0.5262], ["N", 0.0, 0.5, 0.5128], ["N", 0.1667, 0.8333, 0.5128], ["N", 0.0, 0.0, 0.5128], ["N", 0.1667, 0.3333, 0.5128], ["N", 0.3333, 0.6667, 0.5128], ["N", 0.3333, 0.1667, 0.5128], ["N", 0.5, 0.5, 0.5128], ["N", 0.6667, 0.8333, 0.5128], ["N", 0.5, 0.0, 0.5128], ["N", 0.6667, 0.3333, 0.5128], ["N", 0.8333, 0.6667, 0.5128], ["N", 0.8333, 0.1667, 0.5128], ["Ga", 0.0, 0.5, 0.4724], ["Ga", 0.1667, 0.8333, 0.4724], ["Ga", 0.0, 0.0, 0.4724], ["Ga", 0.1667, 0.3333, 0.4724], ["Ga", 0.3333, 0.6667, 0.4724], ["Ga", 0.3333, 0.1667, 0.4724], ["Ga", 0.5, 0.5, 0.4724], ["Ga", 0.6667, 0.8333, 0.4724], ["Ga", 0.5, 0.0, 0.4724], ["Ga", 0.6667, 0.3333, 0.4724], ["Ga", 0.8333, 0.6667, 0.4724], ["Ga", 0.8333, 0.1667, 0.4724], ["N", 0.1667, 0.6667, 0.4592], ["N", 0.3333, 1.0, 0.4592], ["N", 0.1667, 0.1667, 0.4592], ["N", 0.3333, 0.5, 0.4592], ["N", 0.5, 0.8333, 0.4592], ["N", 0.5, 0.3333, 0.4592], ["N", 0.6667, 0.6667, 0.4592], ["N", 0.8333, 1.0, 0.4592], ["N", 0.6667, 0.1667, 0.4592], ["N", 0.8333, 0.5, 0.4592], ["N", 0.0, 0.8333, 0.4592], ["N", 1.0, 0.3333, 0.4592], ["Ga", 0.1667, 0.6667, 0.4187], ["Ga", 0.3333, 1.0, 0.4187], ["Ga", 0.1667, 0.1667, 0.4187], ["Ga", 0.3333, 0.5, 0.4187], ["Ga", 0.5, 0.8333, 0.4187], ["Ga", 0.5, 0.3333, 0.4187], ["Ga", 0.6667, 0.6667, 0.4187], ["Ga", 0.8333, 1.0, 0.4187], ["Ga", 0.6667, 0.1667, 0.4187], ["Ga", 0.8333, 0.5, 0.4187], ["Ga", 0.0, 0.8333, 0.4187], ["Ga", 1.0, 0.3333, 0.4187], ["N", 0.0, 0.5, 0.4055], ["N", 0.1667, 0.8333, 0.4055], ["N", 0.0, 0.0, 0.4055], ["N", 0.1667, 0.3333, 0.4055], ["N", 0.3333, 0.6667, 0.4055], ["N", 0.3333, 0.1667, 0.4055], ["N", 0.5, 0.5, 0.4055], ["N", 0.6667, 0.8333, 0.4055], ["N", 0.5, 0.0, 0.4055], ["N", 0.6667, 0.3333, 0.4055], ["N", 0.8333, 0.6667, 0.4055], ["N", 0.8333, 0.1667, 0.4055], ["Ga", 0.0, 0.5, 0.3651], ["Ga", 0.1667, 0.8333, 0.3651], ["Ga", 0.0, 0.0, 0.3651], ["Ga", 0.1667, 0.3333, 0.3651], ["Ga", 0.3333, 0.6667, 0.3651], ["Ga", 0.3333, 0.1667, 0.3651], ["Ga", 0.5, 0.5, 0.3651], ["Ga", 0.6667, 0.8333, 0.3651], ["Ga", 0.5, 0.0, 0.3651], ["Ga", 0.6667, 0.3333, 0.3651], ["Ga", 0.8333, 0.6667, 0.3651], ["Ga", 0.8333, 0.1667, 0.3651], ["N", 0.1667, 0.6667, 0.3518], ["N", 0.3333, 1.0, 0.3518], ["N", 0.1667, 0.1667, 0.3518], ["N", 0.3333, 0.5, 0.3518], ["N", 0.5, 0.8333, 0.3518], ["N", 0.5, 0.3333, 0.3518], ["N", 0.6667, 0.6667, 0.3518], ["N", 0.8333, 1.0, 0.3518], ["N", 0.6667, 0.1667, 0.3518], ["N", 0.8333, 0.5, 0.3518], ["N", 0.0, 0.8333, 0.3518], ["N", 1.0, 0.3333, 0.3518], ["H", 0.3333, 1.0, 0.3308], ["H", 0.1667, 0.1667, 0.3308], ["H", 0.3333, 0.5, 0.3308], ["H", 0.5, 0.8333, 0.3308], ["H", 0.6667, 0.6667, 0.3308], ["H", 0.6667, 0.1667, 0.3308], ["H", 0.8333, 0.5, 0.3308], ["H", 0.0, 0.8333, 0.3308], ["H", 1.0, 0.3333, 0.3308], ["Ga", 0.0056, 0.5023, 0.0023], ["Ga", 0.1705, 0.8339, 0.0012], ["Ga", 0.997, 0.9925, 0.9984], ["Ga", 0.1565, 0.3193, 0.0017], ["Ga", 0.3405, 0.6577, 0.9999], ["Ga", 0.3484, 0.17, 0.9984], ["Ga", 0.4925, 0.5103, 0.998], ["Ga", 0.6685, 0.8384, 0.9995], ["Ga", 0.5043, 0.0061, 0.0013], ["Ga", 0.6785, 0.3468, 0.9986], ["Ga", 0.8371, 0.6671, 0.0], ["Ga", 0.8337, 0.1697, 0.9996], ["N", 0.1777, 0.6688, 0.013], ["N", 0.3387, 0.0024, 0.0138], ["N", 0.171, 0.1568, 0.0118], ["N", 0.3225, 0.4867, 0.0149], ["N", 0.5002, 0.8339, 0.0128], ["N", 0.5052, 0.3454, 0.0114], ["N", 0.6656, 0.6703, 0.0116], ["N", 0.836, 0.0012, 0.0128], ["N", 0.669, 0.1719, 0.0139], ["N", 0.8416, 0.506, 0.0151], ["N", 0.0039, 0.8341, 0.014], ["N", 0.9973, 0.3308, 0.014], ["Ga", 0.1686, 0.6673, 0.0535], ["Ga", 0.3343, 0.0009, 0.0538], ["Ga", 0.1676, 0.164, 0.0528], ["Ga", 0.3321, 0.4979, 0.0543], ["Ga", 0.4999, 0.8336, 0.0535], ["Ga", 0.501, 0.3356, 0.0523], ["Ga", 0.6664, 0.6668, 0.0529], ["Ga", 0.834, 0.0002, 0.0532], ["Ga", 0.6675, 0.1682, 0.0535], ["Ga", 0.8336, 0.5004, 0.0541], ["Ga", 0.0002, 0.8336, 0.0536], ["Ga", 0.999, 0.3326, 0.054], ["N", 0.0, 0.5, 0.0669], ["N", 0.1667, 0.8333, 0.0669], ["N", 0.0, 0.0, 0.0669], ["N", 0.1667, 0.3333, 0.0669], ["N", 0.3333, 0.6667, 0.0669], ["N", 0.3333, 0.1667, 0.0669], ["N", 0.5, 0.5, 0.0669], ["N", 0.6667, 0.8333, 0.0669], ["N", 0.5, 0.0, 0.0669], ["N", 0.6667, 0.3333, 0.0669], ["N", 0.8333, 0.6667, 0.0669], ["N", 0.8333, 0.1667, 0.0669], ["Ga", 0.0, 0.5, 0.1073], ["Ga", 0.1667, 0.8333, 0.1073], ["Ga", 0.0, 0.0, 0.1073], ["Ga", 0.1667, 0.3333, 0.1073], ["Ga", 0.3333, 0.6667, 0.1073], ["Ga", 0.3333, 0.1667, 0.1073], ["Ga", 0.5, 0.5, 0.1073], ["Ga", 0.6667, 0.8333, 0.1073], ["Ga", 0.5, 0.0, 0.1073], ["Ga", 0.6667, 0.3333, 0.1073], ["Ga", 0.8333, 0.6667, 0.1073], ["Ga", 0.8333, 0.1667, 0.1073], ["N", 0.1667, 0.6667, 0.1206], ["N", 0.3333, 1.0, 0.1206], ["N", 0.1667, 0.1667, 0.1206], ["N", 0.3333, 0.5, 0.1206], ["N", 0.5, 0.8333, 0.1206], ["N", 0.5, 0.3333, 0.1206], ["N", 0.6667, 0.6667, 0.1206], ["N", 0.8333, 1.0, 0.1206], ["N", 0.6667, 0.1667, 0.1206], ["N", 0.8333, 0.5, 0.1206], ["N", 0.0, 0.8333, 0.1206], ["N", 1.0, 0.3333, 0.1206], ["Ga", 0.1667, 0.6667, 0.161], ["Ga", 0.3333, 1.0, 0.161], ["Ga", 0.1667, 0.1667, 0.161], ["Ga", 0.3333, 0.5, 0.161], ["Ga", 0.5, 0.8333, 0.161], ["Ga", 0.5, 0.3333, 0.161], ["Ga", 0.6667, 0.6667, 0.161], ["Ga", 0.8333, 1.0, 0.161], ["Ga", 0.6667, 0.1667, 0.161], ["Ga", 0.8333, 0.5, 0.161], ["Ga", 0.0, 0.8333, 0.161], ["Ga", 1.0, 0.3333, 0.161], ["N", 0.0, 0.5, 0.1742], ["N", 0.1667, 0.8333, 0.1742], ["N", 0.0, 0.0, 0.1742], ["N", 0.1667, 0.3333, 0.1742], ["N", 0.3333, 0.6667, 0.1742], ["N", 0.3333, 0.1667, 0.1742], ["N", 0.5, 0.5, 0.1742], ["N", 0.6667, 0.8333, 0.1742], ["N", 0.5, 0.0, 0.1742], ["N", 0.6667, 0.3333, 0.1742], ["N", 0.8333, 0.6667, 0.1742], ["N", 0.8333, 0.1667, 0.1742], ["Ga", 0.0, 0.5, 0.2146], ["Ga", 0.1667, 0.8333, 0.2146], ["Ga", 0.0, 0.0, 0.2146], ["Ga", 0.1667, 0.3333, 0.2146], ["Ga", 0.3333, 0.6667, 0.2146], ["Ga", 0.3333, 0.1667, 0.2146], ["Ga", 0.5, 0.5, 0.2146], ["Ga", 0.6667, 0.8333, 0.2146], ["Ga", 0.5, 0.0, 0.2146], ["Ga", 0.6667, 0.3333, 0.2146], ["Ga", 0.8333, 0.6667, 0.2146], ["Ga", 0.8333, 0.1667, 0.2146], ["N", 0.1667, 0.6667, 0.2279], ["N", 0.3333, 1.0, 0.2279], ["N", 0.1667, 0.1667, 0.2279], ["N", 0.3333, 0.5, 0.2279], ["N", 0.5, 0.8333, 0.2279], ["N", 0.5, 0.3333, 0.2279], ["N", 0.6667, 0.6667, 0.2279], ["N", 0.8333, 1.0, 0.2279], ["N", 0.6667, 0.1667, 0.2279], ["N", 0.8333, 0.5, 0.2279], ["N", 0.0, 0.8333, 0.2279], ["N", 1.0, 0.3333, 0.2279], ["H", 0.3333, 1.0, 0.2489], ["H", 0.1667, 0.1667, 0.2489], ["H", 0.3333, 0.5, 0.2489], ["H", 0.5, 0.8333, 0.2489], ["H", 0.6667, 0.6667, 0.2489], ["H", 0.6667, 0.1667, 0.2489], ["H", 0.8333, 0.5, 0.2489], ["H", 0.0, 0.8333, 0.2489], ["H", 1.0, 0.3333, 0.2489], ["B", 0.0528, 0.9066, 0.6309], ["N", 0.1764, 0.5626, 0.7085], ["O", 0.9751, 0.2511, 0.8033], ["Al", 0.5944, 0.453, 0.8472], ["Al", 0.0213, 0.5746, 0.7199], ["B", 0.1024, 0.3005, 0.8159], ["B", 0.1275, 0.9741, 0.8539], ["O", 0.8767, 0.4226, 0.7054], ["O", 0.2295, 0.3954, 0.6828], ["O", 0.7324, 0.0781, 0.8023], ["Al", 0.3185, 0.1168, 0.9295], ["B", 0.4158, 0.7242, 0.8204], ["Al", 0.6158, 0.7348, 0.8404], ["N", 0.7145, 0.3631, 0.9613], ["N", 0.7518, 0.8729, 0.8161], ["O", 0.1637, 0.4216, 0.833], ["Al", 0.8554, 0.9657, 0.8494], ["N", 0.187, 0.9113, 0.8369], ["B", 0.917, 0.156, 0.8842], ["O", 0.3053, 0.759, 0.9423], ["B", 0.7228, 0.1521, 0.9021], ["O", 0.7875, 0.5094, 0.8326], ["O", 0.464, 0.0865, 0.8166], ["B", 0.5332, 0.3734, 0.6191], ["N", 0.4498, 0.6136, 0.8219], ["N", 0.4401, 0.2461, 0.9069], ["N", 0.6357, 0.2054, 0.9094], ["O", 0.126, 0.3217, 0.6176], ["O", 0.4175, 0.1114, 0.6566], ["O", 0.8461, 0.7781, 0.7545], ["N", 0.4201, 0.6059, 0.9662], ["O", 0.469, 0.4662, 0.673], ["O", 0.0812, 0.4655, 0.6635], ["O", 0.1286, 0.9267, 0.7513], ["O", 0.63, 0.8753, 0.9606], ["O", 0.4004, 0.2509, 0.6201], ["Al", 0.5641, 0.9317, 0.6892], ["O", 0.2881, 0.711, 0.8293], ["Al", 0.0046, 0.1576, 0.6327], ["O", 0.8159, 0.6292, 0.6162], ["O", 0.2014, 0.0925, 0.8687], ["O", 0.6672, 0.0066, 0.9051], ["B", 0.6619, 0.9399, 0.8097], ["B", 0.9669, 0.7181, 0.9047], ["O", 0.1853, 0.862, 0.9641], ["O", 0.0002, 0.5955, 0.7547], ["O", 0.9209, 0.139, 0.8563], ["B", 0.4133, 0.9128, 0.7361], ["O", 0.5537, 0.0391, 0.9614], ["Al", 0.69, 0.671, 0.6311], ["O", 0.1502, 0.8939, 0.6158], ["O", 0.3623, 0.4735, 0.7687], ["N", 0.2032, 0.8388, 0.7907], ["B", 0.8383, 0.2116, 0.8092], ["Al", 0.8691, 0.5171, 0.9489], ["O", 0.8414, 0.1455, 0.6213], ["Al", 0.0307, 0.6641, 0.7864], ["N", 0.9599, 0.7688, 0.8071], ["B", 0.3206, 0.4913, 0.9488], ["O", 0.6504, 0.3583, 0.6172], ["Al", 0.6039, 0.2126, 0.8319], ["Al", 0.1335, 0.5581, 0.8392], ["O", 0.9607, 0.1527, 0.6666], ["Al", 0.9116, 0.0528, 0.6977], ["O", 0.795, 0.3184, 0.6595], ["Al", 0.3316, 0.4118, 0.8307], ["Al", 0.3512, 0.9105, 0.8182], ["O", 0.6764, 0.8019, 0.6158], ["N", 0.7885, 0.2989, 0.8204], ["N", 0.9985, 0.6021, 0.917], ["B", 0.8566, 0.4455, 0.8229], ["B", 0.2652, 0.8651, 0.9428], ["Al", 0.5688, 0.6251, 0.6923], ["Al", 0.4729, 0.7544, 0.9413], ["B", 0.4622, 0.538, 0.7493], ["O", 0.2289, 0.4997, 0.9314], ["O", 0.8568, 0.2327, 0.8934], ["O", 0.9622, 0.0289, 0.776], ["O", 0.5395, 0.4999, 0.6162], ["Al", 0.9941, 0.9996, 0.9255], ["O", 0.5836, 0.0321, 0.657], ["O", 0.0781, 0.54, 0.8728], ["B", 0.2321, 0.9163, 0.7644], ["Al", 0.1236, 0.4802, 0.6299], ["B", 0.8395, 0.4253, 0.6799], ["O", 0.9867, 0.8407, 0.6531], ["O", 0.0007, 0.5392, 0.8148], ["B", 0.7178, 0.6753, 0.7431], ["B", 0.6265, 0.8787, 0.894], ["O", 0.9697, 0.4808, 0.6152], ["O", 0.0231, 0.0166, 0.6187], ["Al", 0.9912, 0.8382, 0.7296], ["O", 0.1965, 0.2582, 0.8131], ["O", 0.3935, 0.7841, 0.743], ["B", 0.1886, 0.2506, 0.9498], ["N", 0.6038, 0.6069, 0.7609], ["Al", 0.879, 0.7327, 0.6814], ["O", 0.5055, 0.416, 0.8146], ["Al", 0.3578, 0.6611, 0.7176], ["B", 0.5563, 0.2476, 0.8932], ["B", 0.3652, 0.1924, 0.6487], ["O", 0.9404, 0.9276, 0.9608], ["O", 0.9737, 0.9055, 0.8536], ["N", 0.9595, 0.8226, 0.9201], ["O", 0.0897, 0.2453, 0.9663], ["O", 0.2964, 0.9526, 0.9216], ["B", 0.4918, 0.0586, 0.6423], ["O", 0.1681, 0.1351, 0.9343], ["B", 0.3316, 0.3725, 0.6738], ["Al", 0.1395, 0.5901, 0.9367], ["O", 0.2904, 0.2338, 0.6637], ["Al", 0.5801, 0.2111, 0.9453], ["O", 0.9741, 0.1427, 0.7304], ["O", 0.7132, 0.6566, 0.7151], ["O", 0.947, 0.0818, 0.9022], ["O", 0.7993, 0.12, 0.9626], ["Al", 0.8803, 0.7005, 0.8445], ["N", 0.8615, 0.6682, 0.9624], ["O", 0.9914, 0.7148, 0.7069], ["O", 0.3615, 0.9771, 0.7528], ["O", 0.4069, 0.1641, 0.9619], ["N", 0.9509, 0.6742, 0.8766], ["O", 0.7462, 0.0341, 0.6907], ["O", 0.5321, 0.763, 0.9076], ["O", 0.0216, 0.5167, 0.9645], ["O", 0.4046, 0.402, 0.8618], ["Al", 0.8718, 0.8537, 0.7896], ["O", 0.9344, 0.9097, 0.7027], ["O", 0.3214, 0.366, 0.9505], ["N", 0.5143, 0.8668, 0.8152], ["O", 0.4778, 0.9776, 0.7122], ["Al", 0.7832, 0.1479, 0.6592], ["O", 0.2724, 0.6159, 0.6162], ["O", 0.8397, 0.5422, 0.667], ["Al", 0.5053, 0.5377, 0.7922], ["B", 0.0062, 0.5896, 0.8863], ["O", 0.6935, 0.6409, 0.8521], ["N", 0.5628, 0.2817, 0.8626], ["B", 0.1138, 0.8545, 0.8124], ["B", 0.9732, 0.094, 0.7541], ["O", 0.4742, 0.0372, 0.6152], ["Al", 0.8273, 0.4803, 0.633], ["B", 0.92, 0.7955, 0.949], ["O", 0.4387, 0.556, 0.7222], ["O", 0.4997, 0.7498, 0.6904], ["B", 0.1623, 0.4762, 0.6858], ["Al", 0.3684, 0.2371, 0.8732], ["O", 0.7108, 0.6954, 0.6661], ["B", 0.6685, 0.0174, 0.9594], ["O", 0.6814, 0.868, 0.8682]]}, "definitions": "The barrier for holes is the channel's valence edge less the insulator's, and that for electrons is the insulator's conduction edge less the channel's. By our own rule, the glass's valence edge passes over one filled level for every 20 anions, which in oxides usually puts it 0.2 to 0.7 eV under the highest, and with nitrogen can put it further. Its conduction edge passes over up to as many empty levels that are spread over fewer than ten atoms.", "run_times": ["r²SCAN and HSE06 on the channel's crystal (4 atoms): 11 s on 16 vCPUs (Intel Xeon).", "melt, quench and vibrations of the glass with PET-MAD, 6 runs (132 atoms): 3,272 to 4,086 s each on 4 vCPUs (AMD EPYC).", "r²SCAN relaxation of the glass in the DFT code, 6 runs (132 atoms): 160 to 416 s each on 16 vCPUs (AMD EPYC, Intel Xeon).", "levels of the glass in the DFT code, once with HSE06 and twice with dielectric-dependent PBE0, 6 runs (132 atoms): 178 to 920 s each on 16 vCPUs (AMD EPYC, Intel Xeon).", "melt and quench of the insulator on the channel with PET-MAD, 10 runs (318 atoms): 920 to 4,682 s each on 16 vCPUs (AMD EPYC, Intel Xeon).", "r²SCAN relaxation of the stack in the DFT code, 10 runs (408 atoms): 345 to 1,339 s each on 16 vCPUs (AMD EPYC, Intel Xeon)."]}